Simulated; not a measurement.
{"formula": "Ag4BrCl2F", "space_group": "Pmn2_1", "property": "Bader charges", "method": {"name": "r²SCAN+rVV10, with Bader's analysis of the density", "program": "our DFT code", "known_error": "In our tests on over 100 crystals, our DFT code's and VASP's mean charges of an element differed by 0.01 e in the median, and by about 0.3 e at most, in perchlorates, where our DFT code's match a calculation with all the electrons."}, "notes": ["A Bader charge is not an oxidation state: in a salt it's usually smaller, and in an alloy it also counts how the atoms share the space.", "Our own script averages the atoms' charges, and gives any maximum of the density on a bond between two like atoms of a non-metal or metalloid to those atoms.", "The remaining notes are on the crystal's structure and ground state.", "r²SCAN+rVV10 puts Cu's and Ag's filled d levels too high, so such a compound's gap is typically 1 to 2 eV too narrow, and can close."], "caution": "The crystal's structure or ground state is in some doubt; see the notes after the results.", "structure": {"cell": {"a": 8.046, "b": 7.638, "c": 5.467}, "sites": [["Ag", "2a", 0, 0.0353, 0.0159], ["Ag", "2a", 0, 0.6517, 0.5], ["Ag", "4b", 0.2903, 0.6741, 1.0143], ["Br", "2a", 0, 0.0492, 0.5175], ["Cl", "4b", 0.2002, 0.3367, 0.0166], ["F", "2a", 0, 0.7363, 0.0298]], "relaxed_in": "r²SCAN+rVV10", "starting_structure": "a calculated one from the Alexandria database"}, "values": {"mean_charges_e": {"Ag": 0.59, "Br": -0.48, "Cl": -0.56, "F": -0.77}, "mean_basin_volumes_Å3": {"Ag": 19.8, "Br": 29.3, "Cl": 22.8, "F": 13.7}}, "ground_state": {"method": "r²SCAN+rVV10", "program": "our DFT code", "energy_above_hull_meV_per_atom": 55, "magnetic_order": "none"}, "notes_on_the_results": {"notes": ["The remaining notes are on the crystal's structure and ground state.", "The crystal's relaxation moved far from the starting structure."]}, "run_times": {"this_property": ["Our DFT code, r²SCAN+rVV10 single point with Bader charges (16 atoms, 120 k-points): 25 s on 16 vCPUs (Intel Xeon)."]}}